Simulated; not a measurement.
{"formula": "Sc11Pt4Al9", "space_group": "Cmmm", "property": "electric field gradients and quadrupole couplings", "method": {"name": "r²SCAN", "program": "dft", "known_error": "These runs use's own PAW data, which differ from the ground state's."}, "notes": ["The gradients are for atoms at rest. Vzz is the tensor's principal value of largest size. A coupling is the size of eQVzz/h, for the isotope's tabulated quadrupole moment Q (Stone, IAEA, INDC(NDS)-0833, 2021). A site's number counts its element's sites in the structure's order.", "Spin–orbit coupling is left out, which can move the gradients at and beside Pt. In our tests it moved some heavy elements' by next to nothing, and Bi's in Bi₂Se₃ by over half.", "We haven't compared a gradient at Pt with measurement, so the known error doesn't cover it."], "structure": {"cell": {"a": 13.483, "b": 20.35, "c": 3.322}, "sites": [["Sc", "2a", 0, 0, 0], ["Sc", "4g", 0.304, 0, 0], ["Sc", "4i", 0, 0.1611, 0], ["Sc", "4i", 0, 0.3714, 0], ["Sc", "8p", 0.2352, 0.1746, 0], ["Pt", "8q", 0.1568, 0.3974, 0.5], ["Al", "2c", 0.5, 0, 0.5], ["Al", "8q", 0.1027, 0.2649, 0.5], ["Al", "8q", 0.1435, 0.071, 0.5]], "relaxed_in": "r²SCAN", "starting_structure": "a calculated one from the Alexandria database"}, "values": {"sites": {"Sc1": {"Vzz_1e21_V_per_m2": -1.72, "asymmetry": 0.39, "isotope": "45Sc", "quadrupole_coupling_size_MHz": 9.17, "highest_NQR_line_MHz": 1.93}, "Sc2": {"Vzz_1e21_V_per_m2": 4.7, "asymmetry": 0.22, "isotope": "45Sc", "quadrupole_coupling_size_MHz": 25.0, "highest_NQR_line_MHz": 5.33}, "Sc3": {"Vzz_1e21_V_per_m2": -0.23, "asymmetry": 0.22, "isotope": "45Sc", "quadrupole_coupling_size_MHz": 1.22, "highest_NQR_line_MHz": 0.26}, "Sc4": {"Vzz_1e21_V_per_m2": 4.49, "asymmetry": 0.15, "isotope": "45Sc", "quadrupole_coupling_size_MHz": 23.9, "highest_NQR_line_MHz": 5.1}, "Sc5": {"Vzz_1e21_V_per_m2": 2.53, "asymmetry": 0.43, "isotope": "45Sc", "quadrupole_coupling_size_MHz": 13.5, "highest_NQR_line_MHz": 2.83}, "Pt": {"Vzz_1e21_V_per_m2": 35.1, "asymmetry": 0.63, "Vzz_axis": "along c"}, "Al1": {"Vzz_1e21_V_per_m2": 1.43, "asymmetry": 0.16, "isotope": "27Al", "quadrupole_coupling_size_MHz": 5.05, "highest_NQR_line_MHz": 1.51}, "Al2": {"Vzz_1e21_V_per_m2": 1.66, "asymmetry": 0.37, "isotope": "27Al", "quadrupole_coupling_size_MHz": 5.89, "highest_NQR_line_MHz": 1.72}, "Al3": {"Vzz_1e21_V_per_m2": -1.56, "asymmetry": 0.72, "isotope": "27Al", "quadrupole_coupling_size_MHz": 5.53, "highest_NQR_line_MHz": 1.53}}}, "ground_state": {"method": "r²SCAN", "program": "dft", "energy_above_hull_meV_per_atom": 5, "magnetic_order": "none"}, "notes_on_the_results": {"notes": ["By Löwdin's projections in the DFT code, Pt's d orbitals hold 8.97 electrons, and dxy + dx²−y² − (dxz + dyz)/2 − dz² is −0.03, with z along the axis of Vzz. These counts move charge from anions to cations, so they compare only between sites with like neighbours, and to about 0.03 electron. A positive imbalance makes Vzz more positive, but uneven p orbitals, which aren't counted, often outweigh it.", "The gradient at Pt is what is left of large parts that cancel.", "At Sc1, Sc2, Sc3, Sc4, Sc5, Al1, Al2 and Al3, a coarser mesh of k-points may change the gradient by up to a quarter, or by 0.04 × 10²¹ V/m² where it is small."]}, "run_times": {"this_property": ["r²SCAN single point with electric field gradients (24 atoms, 480 k-points): 2.7 min on 4 vCPUs (Intel Xeon).", "r²SCAN single point with electric field gradients on a coarser k-mesh as a check (24 atoms, 192 k-points): 2.9 min on 4 vCPUs (Intel Xeon).", "r²SCAN single point (24 atoms, 192 k-points): 25 s on 16 vCPUs (AMD EPYC).", "Together these used 29 vCPU-minutes."]}}